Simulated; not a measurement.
{"formula": "Sr2In2O5", "space_group": "Ima2", "property": "point defect", "of": {"defect": "Li on Sr's site"}, "method": {"name": "HSE06 supercell at one k-point, with the atoms held where r²SCAN left them after a search in PBEsol, and corrected for its size", "program": "VASP 6.6.1, with our DFT code for the band gap and the permittivities, and pydefect 0.10.1 for the correction", "known_error": "Only two deep acceptors' levels were checked, which were 0.06 and 0.13 eV deeper than measured; it binds localised holes less deeply than our study in r²SCAN, by up to 2 eV in the widest gaps."}, "notes": ["Charges from +1 to −1 were calculated, in a supercell of 90 atoms whose images lie 12.2 Å apart. There, at one mean-value k-point, away from Γ, VASP relaxed eight defect structures with PBEsol, and then, with r²SCAN, the best at each charge that the defect held. A relaxation stops, often at its first step in the second functional, once it is predicted to gain under 4 meV more in the first or 8 meV in the second, and that gain is counted. One that runs out of steps may have up to 50 meV left. The size correction (after Kumagai and Oba) uses a static permittivity of 11.4 to 15.8 by axis.", "The remaining notes are on the crystal's structure and ground state.", "The gap of an oxide of Zn, Cd, In or tetravalent Sn in r²SCAN is often half the real one."], "caution": "Some of these results are doubtful; see the notes after them.", "values": {"host_band_gap_eV": 2.3, "stable_charges": [0, -1], "further_charges_may_be_stable": true, "transition_levels": [{"charges": "0/-1", "above_valence_band_eV": null, "below_conduction_band_eV": null}]}, "structure": {"cell": {"a": 15.862, "b": 6.066, "c": 5.837}, "sites": [["Sr", "8c", 0.107, 0.025, 0], ["In", "4a", 0, 0, 0.4866], ["In", "4b", 0.25, 0.5634, 0.028], ["O", "4b", 0.25, 0.6178, 0.3858], ["O", "8c", 0.0161, 0.7442, 0.2403], ["O", "8c", 0.1385, 0.0782, 0.4436]], "relaxed_in": "r²SCAN", "starting_structure": "a measured one from the Crystallography Open Database"}, "ground_state": {"method": "r²SCAN", "program": "our DFT code", "energy_above_hull_meV_per_atom": 46, "magnetic_order": "none"}, "notes_on_the_results": {"notes": ["VASP then ran HSE06 on two of the defect's structures and on the perfect cell, with the atoms held. Those are the states that were stable in r²SCAN or might become so, and the hybrid hasn't tested any other charge. The valence-band top is the perfect cell's highest level, moved by r²SCAN's step from its k-point to the true top, and the gap of 2.3 eV is HSE06's by our DFT code.", "As the Fermi level rises through the gap, the defect's charge goes from 0 to −1. (0/−1) isn't settled: at a charge of 0, the study in r²SCAN, with self-interaction taken out, traps its hole, and the hybrid binds it less than that study does, and by under 0.6 eV if at all, on a structure from that study. It isn't known whether the defect can turn positive.", "Counting from the valence-band top, the study from r²SCAN's energies, in the same gap, has (0/−1) at 0.34 eV. That study's energy at a charge of 0 isn't plain r²SCAN's, whose self-interaction tends to spread a carrier. The trapped hole's energy is taken from its orbital, as calculated in the same structure without that carrier.", "At a charge of −1, it has 3 O at 1.95 to 2.07 Å, where Sr had 7 O at 2.48 to 2.81 Å (of which 4 O are now 3.19 to 3.74 Å away), and lies 0.9 Å off the site.", "With self-interaction taken out, the study in r²SCAN traps a hole 0.34 eV from the valence-band top, at a charge of 0. Methods can differ by half an eV or more on such a carrier, even on one structure.", "These further numbers aren't settled. A state at a charge of 0 isn't counted, since a carrier is bound less than in r²SCAN with its self-interaction taken out. If it is counted, then by HSE06's own states, at 0 and −1, (0/−1) lies 0.05 eV inside the valence band.", "Places off the site weren't searched at a charge of −1, and so small an ion may lie lower at one. Only the nearest neighbours are listed, so longer bonds may be left out.", "No starting structure put a second hole into the first one's distortion, so a state with two may lie lower than any here, which would deepen its level or add one."]}, "run_times": {"this_property": ["Our DFT code, r²SCAN single point (18 atoms, 32 k-points): 14 s on 4 vCPUs (Intel Xeon 6975P-C).", "Our DFT code, HSE06 single point (18 atoms, 64 k-points): 2.0 min on 16 vCPUs (AMD EPYC).", "Our DFT code, r²SCAN single point with band energies (18 atoms, 64 k-points, bands at 4 k-points): 25 s on 4 vCPUs (Intel Xeon).", "Our DFT code, r²SCAN DFPT Γ-point phonons, permittivity and Born charges with their ground state (18 atoms, 120 k-points, further k-points of its own for the field's response): 1.8 min on 16 vCPUs (AMD EPYC).", "pydefect, finite-size charge corrections, 19 runs: 2 to 3 s each on 4 vCPUs, summing to 42 s.", "Its runs, timed or not, include those on the perfect crystal, and the semilocal search for the defect's structures."]}}